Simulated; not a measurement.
{"formula": "SmAg2Si2", "space_group": "I4/mmm", "property": "optical response and colour of a metal", "method": {"name": "r²SCAN", "program": "our DFT code", "known_error": "In our tests on 21 metals, its reflectance near 633 nm missed the measured one by 4 percentage points in the median, but by 19 to 28 in copper, TiN and AuAl₂, and in an earlier test by 38 in VN."}, "notes": ["The spectrum is that of independent particles, without local fields or spin–orbit coupling. The free electrons' damping isn't calculated, but taken as 0.1 eV. The transitions between bands are smeared by 0.1 eV, and their lifetimes, which would smooth peaks and dips, are left out.", "A reflectance is a flat surface's at normal incidence, and the colour is that of its mirror reflection in daylight. They and ε are means over polarisations. The film is free-standing and has that mean ε, and the sunlight is AM1.5G. The sphere is far smaller than the wavelength, and a value for a range is a mean over photon energy.", "r²SCAN puts the filled d bands of Ag too high, so any transitions from them begin too low, in a true metal by some tenths of an eV. The 4f electrons of Sm are held in the core, so every transition from or to them is missing.", "The lowest plasmon is taken as the first energy at which ε₁ rises through zero with an ε₂ under 2, or under 5 if that zero is sharp. The strongest peak of energy loss can lie far higher. Over 8 eV ε₁ often grazes zero, so the plasmon can be many eV wide, and another zero could have counted. Its energy hasn't been tested against measurement.", "The remaining notes are on the crystal's structure and ground state.", "Sm is calculated as trivalent, with its 4f electrons held in the core, so their moment and levels are left out. Its PAW file is pslibrary's, regenerated with an added f projector that was set by agreement with VASP."], "values": {"unscreened_plasma_energy_of_free_electrons_eV": 4.43, "least_unscreened_plasma_energy_over_polarisations_eV": 4.18, "polarisation_of_plasmon_and_onset": "none, as they are those of the mean ε", "lowest_plasmon_eV": 14.68, "interband_onset_eV": null, "reflectance_percent": {"450 nm": 45, "550 nm": 45, "633 nm": 49, "650 nm": 50}, "permittivity_at_633_nm": {"ε1": 0.35, "ε2": 15}, "interband_ε2": {"0.5 eV": 26, "0.75 eV": 34, "1 eV": 27, "1.25 eV": 20, "1.5 eV": 19, "2 eV": 14, "3 eV": 14, "5 eV": 9.4}, "colour_CIELAB": {"L*": 73, "a*": 3, "b*": 0, "C*": 3}, "sunlight_absorbed_by_an_opaque_piece_percent": 47, "daylight_through_a_10_nm_film_percent": 32, "width_of_hyperbolic_range_eV": 0.0, "absorption_of_a_small_sphere_in_water_um2_per_um3": {"400 to 700 nm": 16, "700 to 1350 nm": 6.6}, "mean_interband_ε2_from_800_to_2500_nm": 26}, "structure": {"cell": {"a": 4.188, "c": 10.688}, "sites": [["Sm", "2a", 0, 0, 0], ["Ag", "4d", 0, 0.5, 0.25], ["Si", "4e", 0, 0, 0.3923]], "relaxed_in": "r²SCAN", "starting_structure": "a measured one from the Crystallography Open Database"}, "ground_state": {"method": "r²SCAN", "program": "our DFT code", "energy_above_hull_meV_per_atom": 0, "magnetic_order_without_4f_moments": "none"}, "notes_on_the_results": {"notes": ["The free electrons' plasma energy is 4.43 eV (4.6 across c and 4.2 along c). The mean ε₁ first rises through zero at 1.44 eV, but with an ε₂ of 20 that is too damped to count as a plasmon. The lowest zero that is sharp, or has little loss, is the plasmon at 14.68 eV.", "Up to 8 eV, the mean ε₂ of the transitions between bands has a local peak of 36 at 0.8 eV. It is already over 1 at 0.3 eV, the lowest energy that is looked at, so no onset is given. A clear window, in which it stays under 1 just above the plasmon, is looked for only where the plasmon lies under 5 eV.", "At 633 nm, by axis, ε is 1.7 + 14i across c and −2.3 + 16i along c. Depending on the polarisation, it reflects 46% across c and 53% along c, a contrast of 7 points.", "The absorption of a small sphere of it in water has no strong, clear peak between 0.5 and 5 eV, but rises to 54 μm² per μm³ by 5 eV. The sphere's plasmon needs ε₁ near −3.5 and a small ε₂.", "From 1.67 eV to 2.25 eV, ε₁ is negative for one polarisation and positive for another, and that is the widest of several such stretches. But to count as hyperbolic it has to be larger in size than ε₂ in both, and no such range is 0.05 eV wide. Within that stretch it comes nearest at 1.98 eV, where ε is 1.9 + 14i across c and −2.1 + 16i along c."]}, "run_times": {"this_property": ["Our DFT code, r²SCAN single point with independent-particle optics (5 atoms, 800 k-points, 33 empty bands): 3.9 min on 4 vCPUs (AMD EPYC)."]}}